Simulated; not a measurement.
{"property": "cleavage", "host": "Mg", "host_structure": "hcp", "plane": "(1 0 -1 1)", "series": ["The cleavage of hcp Mg", "The cleavage of hcp crystals on (1 0 -1 1)"], "definition": "The work of separation is the energy to part the crystal at a cut, per unit area, and so is the sum of the two new faces' energies. The rigid one moves the two sides apart with no atom relaxed, and the traction is its slope with the opening. The cut is the one with the lowest relaxed work that was found in the plane's own cell, and the lowest work also counts any wider cell that was searched. Griffith's toughness is the stress intensity at which a sharp mode-I crack on this plane releases the lowest work, by anisotropic elasticity in plane strain. It is given as a range over the directions of the crack's front. It leaves out lattice trapping and plastic flow, so a ductile metal's real toughness is far higher. The z axis is the plane's normal, so a slab's upper face is (1 0 -1 1).", "method": "r²SCAN in VASP 6.6.1 (a patched build), on 14 atoms that are 17.0 Å thick, in a cell of 3.17 × 6.04 Å at 75°, with about 12.5 Å of vacuum once they're apart. The learned potential PET-MAD ranked 3 cuts of the plane's own cell, and searched the lowest for other forms, in 66 relaxations from shakes and bursts of heat. It searched 2 doubled cells and the 2×2 one likewise, for reconstructions and stepped cuts, in 397 more. r²SCAN then relaxed the starts that are listed, and every value and structure here is DFT's. No atom was added or removed, and a reconstruction of a longer period would be missed. Proposed forms in which a layer peels off, or a whole dense plane of a clean face slides onto other sites, were left out, since in a metastable crystal they begin another phase. The slab's middle, with 2 of its atoms, was held as in the crystal. The rest was relaxed on 108 k-points, and the energy is on 288 k-points, with Methfessel–Paxton smearing of 0.4 eV and, where its faces differ, a dipole correction. A relaxation had that only if the slab has a gap and its two vacuum levels differ by over 1 eV. The closed cell has the same points in the plane, and its cut was opened by lengthening its third vector, with fewer points along that as it opens, which can move the curve's tail by up to 3% of the work. All values are from plane waves to 600 eV and the PAW dataset Mg. Stresses were corrected for the basis's Pulay stress. The clean cells were run without spin. PBEsol, RPBE and r²SCAN+rVV10 repeated the key energies, and the traction at r²SCAN's peak, as single points on its structures, strained to their own lattices, but for r²SCAN+rVV10, which is on r²SCAN's. The other functionals had the starting moments of r²SCAN's magnetic states, and tried no others. Bader's charges aren't given, since this crystal's density seems to have maxima between its atoms, each of which critic2 gives to one neighbour by chance. Neighbours are listed out to 3.85 Å, or to 1.22 times the nearest one's distance if that is more, and gaps are those on the k-mesh. There is no spin–orbit coupling, zero-point motion or temperature.", "known_errors": "The main method missed its check against published measurements, most of them taken from abstracts or at second hand: Griffith's toughness was off by 64% (1.3 MPa√m) at the median of 12 measured planes of metallic crystals, and too low in 9, as plastic flow adds to the real one, and the order was right in 60% of the pairs whose measurements differ by over 30%. The plane of lowest toughness was one that is seen to cleave most readily in 36 of 47 crystals. In a sample of planes, a finer k-mesh or a thicker slab moved the work by under 1%, but by 3% where a face reconstructs deeply. Single points in a second code, our DFT code, on the same structures gave most works within 2%, and all within about 4%. With dispersion a slab still attracts its images: twice the vacuum raised such functionals' works by up to 0.013 J/m², which is 3% of a layered crystal's. A harder search of the wider cells was then added wherever a wider form competes, except in metallic elements, but such a plane may have a still lower one. The traction is that of the cut of the lowest rigid work, and on the learned potential another cut's peak is over 10% lower in 4% of planes.", "rigid_work_of_separation_J_per_m2": {"r2SCAN": 1.448, "PBEsol": 1.438, "RPBE": 1.192, "r2SCAN+rVV10": 1.611}, "relaxed_work_of_separation_J_per_m2": {"r2SCAN": 1.44, "PBEsol": 1.432, "RPBE": 1.185, "r2SCAN+rVV10": 1.604}, "agreement_on_the_lowest_work": "The methods span 0.419 J/m², or 30% of their mean size.", "peak_traction_GPa": {"r2SCAN": 8.39, "PBEsol": 7.63, "RPBE": 6.84, "r2SCAN+rVV10": 8.59}, "agreement_on_the_traction": "The methods span 1.75 GPa, or 22% of their mean size.", "opening_at_the_peak_r2SCAN_ang": 0.74, "Griffith_toughness_r2SCAN_MPa_sqrt_m": [0.292, 0.302], "stiffness_along_the_normal_r2SCAN_GPa": 70, "cut": {"bonds_broken_in_the_cell": "3 Mg–Mg of 3.16 Å, 4 Mg–Mg of 3.17 Å", "outermost_atoms": "1 Mg on both faces", "gap_between_its_atomic_planes_ang": 2.02, "bonds_broken_per_nm2": 37.8, "rigid_work_per_broken_bond_r2SCAN_eV": 0.24}, "perfect_crystal_r2SCAN": {"space_group": "P6_3/mmc (194)", "conventional_cell_to_which_the_indices_refer": {"a_ang": 3.173, "c_ang": 5.145, "gamma": 120.0}, "atoms": [{"element": "Mg", "neighbours_ang": "6 Mg at 3.158, 6 Mg at 3.173"}]}, "rigid_opening_r2SCAN": {"columns": ["opening_ang", "energy_J_per_m2", "traction_GPa"], "rows": ["0 | 0.0 | 0.0", "0.15 | 0.028 | 3.53", "0.3 | 0.101 | 5.94", "0.45 | 0.203 | 7.41", "0.6 | 0.321 | 8.18", "0.74 | 0.437 | 8.39", "0.8 | 0.487 | 8.36", "1.05 | 0.689 | 7.63", "1.4 | 0.925 | 5.77", "1.9 | 1.151 | 3.4", "2.6 | 1.315 | 1.52", "3.6 | 1.407 | 0.5", "apart | 1.448 | –"]}, "starts_on_the_coarser_mesh_r2SCAN": [{"start": "the rigid cut", "work_J_per_m2": 1.44, "ended": "as the one given"}, {"start": "the rigid cut", "cut": {"bonds_broken_in_the_cell": "5 Mg–Mg of 3.16 Å, 4 Mg–Mg of 3.17 Å", "outermost_atoms": "1 Mg on both faces", "gap_between_its_atomic_planes_ang": 0.4}, "work_J_per_m2": 1.91}, {"start": "a shake of the best", "work_J_per_m2": 1.44}], "relaxed_slab_r2SCAN": {"work_function_eV": 3.81, "outermost_atoms_of_either_face": [{"element": "Mg", "depth_ang": 0.0, "moved_outwards_ang": 0.02, "moved_sideways_ang": 0.02, "neighbours_ang": "2 Mg at 3.124, 1 Mg at 3.149, 4 Mg at 3.169, 1 Mg at 3.188"}, {"element": "Mg", "depth_ang": 0.37, "moved_outwards_ang": 0.06, "moved_sideways_ang": 0.01, "neighbours_ang": "2 Mg at 3.124, 4 Mg at 3.170, 1 Mg at 3.188, 2 Mg at 3.200"}, {"element": "Mg", "depth_ang": 2.4, "moved_outwards_ang": 0.05, "moved_sideways_ang": 0.01, "neighbours_ang": "7 Mg at 3.165, 2 Mg at 3.173, 3 Mg at 3.194"}], "structure": {"cell_ang": [[3.173, 0.0, 0.0], [1.587, 5.833, 0.0], [0.0, 0.0, 27.4]], "atoms_ang": ["Mg 0.000 -2.565 6.228", "Mg 0.000 0.602 6.595", "Mg 1.587 -1.241 8.625", "Mg 1.587 1.887 9.059", "Mg 3.173 0.047 11.078", "Mg 3.173 3.182 11.494", "Mg 4.760 1.344 13.522", "Mg 4.760 4.476 13.926", "Mg 6.346 2.637 15.953", "Mg 6.346 5.772 16.369", "Mg 7.933 3.932 18.389", "Mg 7.933 7.060 18.823", "Mg 9.519 5.217 20.852", "Mg 9.519 8.384 21.219"]}}, "run_times": ["r²SCAN relaxation of the crystal, in VASP (2 atoms): 332 s on 16 vCPUs (Intel Xeon).", "a search of cuts and their faces on the learned potential PET-MAD (14 atoms): 115 s on 16 vCPUs (AMD EPYC).", "r²SCAN relaxation of a slab, in VASP, 2 runs (14 atoms): 212 to 292 s each on 16 vCPUs (AMD EPYC, Intel Xeon).", "r²SCAN relaxation of a slab, from a shake, in VASP (14 atoms): 220 s on 16 vCPUs (AMD EPYC).", "r²SCAN single point of a slab, in VASP, 4 runs (14 atoms): 77 to 202 s each on 16 vCPUs (AMD EPYC).", "r²SCAN single point of the closed cell, in VASP (14 atoms): 357 s on 16 vCPUs (AMD EPYC).", "r²SCAN single point of a partly opened cut, in VASP, 11 runs (14 atoms): 299 to 590 s each on 16 vCPUs (AMD EPYC, Intel Xeon).", "PBEsol relaxation of the crystal, in VASP (2 atoms): 34 s on 16 vCPUs (AMD EPYC).", "PBEsol single point of the closed cell, in VASP (14 atoms): 171 s on 16 vCPUs (AMD EPYC).", "PBEsol single point of a slab, in VASP, 2 runs (14 atoms): 94 to 109 s each on 16 vCPUs (AMD EPYC, Intel Xeon).", "PBEsol single point of a partly opened cut, in VASP (14 atoms): 147 s on 16 vCPUs (Intel Xeon).", "RPBE relaxation of the crystal, in VASP (2 atoms): 51 s on 16 vCPUs (AMD EPYC).", "RPBE single point of the closed cell, in VASP (14 atoms): 221 s on 16 vCPUs (AMD EPYC).", "RPBE single point of a slab, in VASP, 2 runs (14 atoms): 125 to 130 s each on 16 vCPUs (AMD EPYC).", "RPBE single point of a partly opened cut, in VASP (14 atoms): 323 s on 16 vCPUs (AMD EPYC).", "r²SCAN+rVV10 single point of the closed cell, in VASP (14 atoms): 304 s on 16 vCPUs (AMD EPYC).", "r²SCAN+rVV10 single point of a slab, in VASP, 2 runs (14 atoms): 207 to 313 s each on 16 vCPUs (AMD EPYC, Intel Xeon).", "r²SCAN+rVV10 single point of a partly opened cut, in VASP (14 atoms): 407 s on 16 vCPUs (AMD EPYC).", "a search of faces in a wider cell on the learned potential PET-MAD, 3 runs (28 to 56 atoms): 167 to 472 s each on 16 vCPUs (Intel Xeon).", "r²SCAN phonons and stiffness of the unstrained crystal, in VASP (36 atoms): 1,372 s on 32 vCPUs (AMD EPYC)."]}